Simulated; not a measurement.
{"formula": "SnTe", "space_group": "Pm-3m", "property": "surface energy and work function", "of": {"face": "(1 1 0)", "termination": "SnTe, with SnTe at 2.73 Å beneath it as cut"}, "method": {"name": "r²SCAN+rVV10 on a slab", "program": "dft", "known_error": "In our r²SCAN tests, work functions were 0.2 eV too low on average and up to 0.7 (37 faces of 16 crystals), and five elements' mean surface energies within 21% of measurement; compounds' are untested."}, "notes": ["The surface stress is rough: in our test on one face of a metal, it went from 0.8 to 1.9 N/m with the mesh and the thickness.", "The cut breaks 19.0 Sn–Te (3.34 Å) bonds per nm², for the two new faces together.", "The slab is bare and stoichiometric. A learned potential (PET-OMat) chose its cut and starting positions, from which r²SCAN+rVV10 relaxed it, with its middle held. A reconstruction may have been missed, and no other thickness was tried.", "The values leave out spin–orbit coupling.", "The remaining notes are on the crystal's structure and ground state.", "A real form can lie above another if it is made at high pressure or temperature. DFT can also misrank two forms, as r²SCAN puts rutile above anatase, and hcp Co above bcc."], "caution": "Some of these results are doubtful; see the notes after them.", "values": {"surface_energy_J_per_m2": null, "work_function_eV": 4.55, "tensile_surface_stress_averaged_over_directions_N_per_m": -0.2, "outer_atoms_move_out_from_slab_middle_A": {"Sn": 0.1, "Te": 0.39}}, "measured": ["Measured on SnTe (Fm-3m): work function 5.1 eV (8e+20 carriers per cm³, p-type, from Al-Al2O3-SnTe junction, tunnelling).", "Measured on SnTe (cubic, Fm-3m): work function 5.4 eV (298 K)."], "structure": {"cell": {"a": 3.855}, "sites": [["Sn", "1a", 0, 0, 0], ["Te", "1b", 0.5, 0.5, 0.5]], "relaxed_in": "r²SCAN+rVV10", "starting_structure": "a calculated one from the Materials Project", "slab": {"atoms": 12, "thickness_A": 16.4, "surface_cell": {"a": 3.86, "b": 5.45, "gamma": 90.0}}}, "ground_state": {"method": "r²SCAN+rVV10", "program": "dft", "energy_above_hull_meV_per_atom": 286, "magnetic_order": "none"}, "notes_on_the_results": {"notes": ["Relaxed in a learned potential, the crystal would itself distort in this face's cell. That may have lowered the surface energy by up to 0.11 J/m², so it isn't given as a value. The slab's free planes may have distorted too, so its other values are less sure.", "The atoms of so soft a crystal can stay where the learned potential left them, with forces under the limit, so the outer atoms' moves are unsure.", "The remaining notes are on the crystal's structure and ground state.", "The crystal lies 286 meV per atom above another structure of this formula, a measured one (COD 4031692) in space group Fm-3m."]}, "run_times": {"this_property": ["The learned potential PET-OMat, first guess at the structure, which DFT may not use (2 atoms): 8 s on 4 vCPUs (AMD EPYC).", "The learned potential PET-OMat, screening and relaxations of candidate slabs, 3 runs (at most 112 atoms): from 28 s (1 face) to 2.1 min (8 faces) on 16 vCPUs (AMD EPYC), summing to 3.4 min.", "r²SCAN+rVV10 relaxation in a fixed cell, 4 runs (cell with vacuum): from 16 s (12 atoms, 70 k-points, 5 steps) to 88 s (28 atoms, 28 k-points, 10 steps) on 16 vCPUs (AMD EPYC), summing to 3.4 min.", "r²SCAN+rVV10 relaxation in a fixed cell (16 atoms, 49 k-points, cell with vacuum, 5 steps): 32 s on 4 vCPUs (Intel Xeon 6975P-C).", "r²SCAN+rVV10 single point, 5 runs: from 17 s (4 atoms, 1,700 k-points) to 2.6 min (28 atoms, 60 k-points, cell with vacuum) on 4 vCPUs, summing to 4.7 min.", "r²SCAN+rVV10 single point, 3 runs (cell with vacuum): from 14 s (12 atoms, 150 k-points) to 45 s (28 atoms, 60 k-points) on 16 vCPUs (AMD EPYC), summing to 74 s.", "Together these used 2.5 vCPU-hours.", "These runs were for 5 cuts of its faces together."]}}